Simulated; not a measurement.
{"step": "Mo(cyclo[CCHCHCHCH])* → Mo* + cyclo[CCHCHCHCH]*", "face": "Mo(110)", "about": "Part of a network of reactions for the thermal atomic layer deposition of Mo on itself. The slab was cut from the crystal at rev-vdW-DF2's lattice (a = 3.149 Å), and is 6.7 Å thick, with its lowest 50% of atoms held. In rev-vdW-DF2's tests of this slab with Cl, CO and an adatom, a finer k-mesh than the energies' moved an energy of adsorption by up to 0.03 eV (1.5%), a wider cell (where the site was the same) by 0.02 eV (0.8%), and more held layers by 0.02 eV (0.9%), where the percentages are of those energies' mean size. ", "method": "Plane-wave PAW DFT in our DFT code. rev-vdW-DF2 made the structures and vibrations, from starts that learned potentials proposed, and r²SCAN+rVV10, optB88-vdW and RPBE are single points on those structures. optB88-vdW is close kin to rev-vdW-DF2, so their agreement shows little, and RPBE has no dispersion, so it binds large fragments too weakly. A star marks what is adsorbed. Each fragment is alone in its cell on a clean face, where a film that grows is crowded and rough. Energies are electronic, with no zero-point energy unless they say so. The slab is Mo64, with its lowest 32 atoms held, in a cell of 1.12 nm² by 22.5 Å, with a dipole correction. Its k-mesh is 2×2 shifted for structures and 3×3 for energies, which are extrapolated from a Gaussian smearing of 0.2 eV. Each energy had a search for lower electronic states. rev-vdW-DF2's also tested for a magnet, and the other methods have spin only where it found one. Wavenumbers are with the slab held still, so by the reduced mass the stretch of a bond to one of its atoms is too low, by up to about half where that atom is much the lighter. Reactants and products are each at their lowest found, and apart, from runs that aren't among those timed here. Atoms count as bonded within 1.22 times the sum of their covalent radii plus 0.1 Å, and hollows of different stacking aren't told apart.", "search": "The learned potential PET-MAD began 32 scans, and refined the lowest, which it also tried at 24 other places. Another learned potential climbed from 32 copies of the lowest tops. DFT tried 3 of the lowest paths, and a lower one may exist. Moves between sites and conformers are taken to be faster than the step. One calculator jumped between all these structures, which is the likely cause of any warning on its trajectory's energy.", "known_errors": ["Against 15 barriers of small molecules on Ru, Rh, Ir and NiAl, derived from measurements (three are those of functionals that match molecular beams, one of them RPBE), the mean absolute error was 0.41 eV (46% of the mean size) in rev-vdW-DF2, 0.50 (55%) in r²SCAN+rVV10, 0.35 (39%) in optB88-vdW and 0.16 (18%) in RPBE. On average rev-vdW-DF2 put the 7 from the gas 0.56 eV (77%) too low, the 5 splittings on the surface 0.29 eV (31%) too low and the 3 recombinations 0.28 eV (22%) too high. In rev-vdW-DF2, 29 differences between them of over 0.2 eV (0.87 on average) were 58% off, and 86% had the right sign. So rev-vdW-DF2 missed our pass mark (0.2 eV and 25%, with differences under 50% off and 85% right in sign). RPBE met it. Trends between faces are barely tested. No measured case had a halogen, a precursor or a large ligand, or was on Mo or a silicide.", "In all 26 whole reactions that were checked against tabulated enthalpies (of metal halides, carbonyls and RuO₄), all four methods put the way from the gaseous precursor to the film too far uphill, by a mean 1.6 to 1.9 eV a molecule (47% to 57% of the mean size). Their spread doesn't show this error, and how it's shared among the steps is unknown.", "A random 162 steps were searched again on PET-MAD alone, about three times as hard and from another seed. In rev-vdW-DF2 its top was over 0.1 eV lower (about 14% of a typical barrier) in 24, and that much higher in 11. Only 10 of the lower ones were converged saddles that lead to the products, and those were at most 0.5 eV lower.", "As a test of the program alone, VASP made r²SCAN+rVV10 single points on the same structures for 1099 steps of smaller fragments without spin. Its barriers differed from our DFT code's by a mean 0.004 eV (0.6% of their mean size), and by at most 0.03."], "outcome": "The top is a saddle that was converged on DFT's forces, with a negative curvature along its mode. DFT relaxations from its two sides gave the structures before and after it. Those could stop at 0.05 eV/Å, so either may be a shelf and no true minimum.", "top_above_the_reactants_eV": {"rev-vdW-DF2": 0.16, "r²SCAN+rVV10": 0.12, "optB88-vdW": 0.14, "RPBE": 0.09, "range": "0.07 eV, 55% of their mean size (0.04 eV without RPBE)"}, "reaction_energy_eV": {"rev-vdW-DF2": -0.05, "r²SCAN+rVV10": -0.11, "optB88-vdW": -0.08, "RPBE": -0.12, "range": "0.07 eV, of values near zero (0.06 eV without RPBE)", "signs": "agree"}, "rates": {"about": "By transition-state theory, at kT/h over the highest in free energy of the top and the two sides, with no tunnelling, diffusion or count of equivalent paths. Where two fragments meet, a constant is per site, and is to be multiplied by both coverages. The adsorbate's atoms vibrate harmonically on a rigid slab, with imaginary modes and those under 50 cm⁻¹ raised to that, which understates the entropy of what is loosely bound.", "°C": [200, 300, 400], "forward": {"rev-vdW-DF2_zero_point_change_to_the_top_eV": 0.05, "rev-vdW-DF2_prefactor_over_the_top_at_300_°C_per_s": "2.0e+12", "log10_rate_constant_per_s": {"rev-vdW-DF2": [10.1, 10.5, 10.7], "r²SCAN+rVV10": [10.6, 10.9, 11.1], "optB88-vdW": [10.4, 10.7, 10.9], "RPBE": [10.9, 11.1, 11.3], "range": [0.8, 0.6, 0.6], "range_without_RPBE": [0.5, 0.4, 0.4]}}, "backward": {"rev-vdW-DF2_zero_point_change_to_the_top_eV": 0.01, "rev-vdW-DF2_prefactor_over_the_top_at_300_°C_per_s": "2.0e+12", "log10_rate_constant_per_s": {"rev-vdW-DF2": [9.9, 10.3, 10.6], "r²SCAN+rVV10": [9.8, 10.2, 10.6], "optB88-vdW": [9.8, 10.3, 10.6], "RPBE": [9.9, 10.3, 10.6], "range": [0.1, 0.1, 0.0], "range_without_RPBE": [0.1, 0.1, 0.0]}}}, "in_rev-vdW-DF2": {"apart": {"Mo(cyclo[CCHCHCHCH])*": "Mo to 4 Mo; C to 1 Mo (×3); C to 2 Mo (×2)", "Mo*": "Mo to 4 Mo", "cyclo[CCHCHCHCH]*": "C to 2 Mo (×3); C to 1 Mo (×2)"}, "along_the_path": {"before": {"eV_against_the_top_on_the_structures_mesh": -0.06, "parting_Mo1–C2_Å": 2.37, "bonded": "Mo to 4 Mo; C to 2 Mo (×2); C to 1 Mo (×3)"}, "top": {"eV_against_the_top_on_the_structures_mesh": 0.0, "parting_Mo1–C2_Å": 3.01, "bonded": "Mo to 4 Mo; C to 2 Mo (×2); C to 1 Mo (×3)"}, "after": {"eV_against_the_top_on_the_structures_mesh": 0.0, "parting_Mo1–C2_Å": 3.15, "bonded": "Mo to 4 Mo; C to 2 Mo (×2); C to 1 Mo (×3)"}}, "at_the_top": {"bonds_to_the_slab_Å": {"Mo1–Mo(s)": [2.39, 2.42, 2.58, 2.98], "C2–Mo(s)": [2.18, 2.26], "C3–Mo(s)": [2.36], "C5–Mo(s)": [2.4], "C7–Mo(s)": [2.35], "C9–Mo(s)": [2.25, 2.61]}, "own_bonds_Å": {"C2–C3": 1.45, "C3–C5": 1.44, "C5–C7": 1.42, "C2–C9": 1.46, "C7–C9": 1.45}, "bader_charge_e": -0.97, "bader_charges_e": {"Mo1": -0.02, "C2": -0.42, "C3": -0.19, "C5": -0.14, "C7": -0.14, "C9": -0.24}, "work_function_eV": {"clean": 4.84, "with_it": 4.04}, "d_band_centre_of_the_bonded_atoms_when_clean_eV": -0.21, "largest_move_of_a_slab_atom_Å": 0.37, "wavenumbers_cm-1": "42 78 126 141 181 236 285 338 376 564 616 777 786 796 818 856 880 946 987 1028 1059 1105 1232 1270 1335 1359 2844 2960 3100 3115", "structure_Å": "Mo1 0.00 0.00 1.83; C2 2.81 -1.07 1.95; C3 3.55 -2.28 2.25; H4 3.12 -3.29 2.36; C5 4.91 -1.95 2.58; H6 5.69 -2.65 2.87; C7 5.04 -0.53 2.54; H8 5.92 0.03 2.84; C9 3.76 0.02 2.16; H10 3.48 1.09 2.27; Mo(s) -1.08 -1.15 0.03; Mo(s) -1.96 1.42 0.09; Mo(s) 1.60 -1.13 0.14; Mo(s) 0.75 1.45 0.03; Mo(s) 4.41 -1.16 0.37; Mo(s) 3.48 1.44 0.00"}}, "doubts": ["Some of these results are doubtful; see the notes after them."], "notes_on_the_results": {"doubts": ["Mo(cyclo[CCHCHCHCH])* has a ring that lies on the slab, and holds its Mo by only one carbon, so it's well on the way to splitting.", "On a rigid slab the saddle has no imaginary mode, so its lowest one is left out of the rates."]}, "run_times": ["a search for a fragment's poses with the learned potential PET-MAD (74 atoms): 469 s on 16 vCPUs (AMD EPYC).", "a search for a step's saddles with the learned potential PET-MAD (74 atoms): 544 s on 16 vCPUs (AMD EPYC).", "rev-vdW-DF2 search for a saddle and its ends in our DFT code, with the learned potential PET-MAD choosing the steps, 2 runs (74 atoms): 402 to 1,099 s each on 16 vCPUs (AMD EPYC).", "rev-vdW-DF2 relaxation of a slab in our DFT code (64 atoms): 29 s on 16 vCPUs (AMD EPYC).", "rev-vdW-DF2 single point on a slab in our DFT code, with a search for lower electronic states, 3 runs (64 to 74 atoms): 19 to 273 s each on 16 vCPUs (AMD EPYC).", "r²SCAN+rVV10 single point on a slab in our DFT code, with a search for lower electronic states, 2 runs (64 to 74 atoms): 123 to 185 s each on 16 vCPUs (AMD EPYC).", "optB88-vdW single point on a slab in our DFT code, with a search for lower electronic states, 2 runs (64 to 74 atoms): 37 to 61 s each on 16 vCPUs (AMD EPYC).", "RPBE single point on a slab in our DFT code, with a search for lower electronic states, 2 runs (64 to 74 atoms): 32 to 47 s each on 16 vCPUs (AMD EPYC).", "searches for saddles and their ends with a learned potential, and not DFT (74 atoms): 20 s on one shared H100.", "rev-vdW-DF2 force constants of an adsorbate by finite differences in our DFT code, 2 runs (74 atoms): 388 to 622 s each on 16 vCPUs (AMD EPYC, Intel Xeon)."]}